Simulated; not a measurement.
{"formula": "Sr2Au3GaSn4", "space_group": "P-4m2", "property": "Mössbauer parameters", "of": {"nucleus": "197Au"}, "method": {"name": "r²SCAN", "program": "dft", "known_error": "Those of linear gold(I) were 11 to 38% too small, and those of square-planar gold(III) up to 1.9 mm/s off, most of all where the measured one is near zero."}, "notes": ["Spin–orbit coupling is left out, which can move the gradients at and beside Au and Sn. In our tests it moved some heavy elements' by next to nothing, and Bi's in Bi₂Se₃ by over half.", "The line was fitted to shifts from −1.47 to +2.45 mm/s, so one outside that range may be further off.", "The remaining notes are on the crystal's structure and ground state.", "r²SCAN puts grey tin, the reference for Sn, about 0.1 eV per atom too far below white tin, the metal (against the real difference in Mehl et al., arXiv:2010.07168). So a metal's formation energy can be about 0.1 eV too high for each Sn atom, as our fit to measured intermetallics also finds, with a wide scatter. That changes its energy above the hull only where elemental Sn is a competing phase."], "structure": {"cell": {"a": 4.64, "c": 11.667}, "sites": [["Sr", "2g", 0, 0.5, 0.2453], ["Au", "1a", 0, 0, 0], ["Au", "2g", 0, 0.5, 0.6392], ["Ga", "1b", 0.5, 0.5, 0], ["Sn", "1c", 0.5, 0.5, 0.5], ["Sn", "1d", 0, 0, 0.5], ["Sn", "2g", 0, 0.5, 0.8684]], "relaxed_in": "r²SCAN", "starting_structure": "a calculated one from the Alexandria database"}, "values": {"sites": {"Au1": {"isomer_shift_mm_per_s": null, "quadrupole_splitting_mm_per_s": -1.44, "Vzz_1e21_V_per_m2": -13.6, "asymmetry": 0, "Vzz_axis": "along c"}, "Au2": {"isomer_shift_mm_per_s": null, "quadrupole_splitting_mm_per_s": -1.1, "Vzz_1e21_V_per_m2": -10.3, "asymmetry": 0.15, "Vzz_axis": "along c (towards a neighbouring Sn)"}}}, "ground_state": {"method": "r²SCAN", "program": "dft", "energy_above_hull_meV_per_atom": 7, "magnetic_order": "none"}, "notes_on_the_results": {"notes": ["The parameters are for atoms at rest. Velocities are for the γ ray of 77.3 keV. The splitting has the sign of eQVzz, for the ground level's tabulated quadrupole moment Q of +547 mb (Stone, IAEA, INDC(NDS)-0833, 2021). A site's number counts its element's sites in the structure's order.", "At Au1 the isomer shift comes out as +2.81 mm/s.", "At Au2 the isomer shift comes out as +3.17 mm/s.", "By Löwdin's projections in the DFT code, Au1's d orbitals hold 9.65 electrons, and dxy + dx²−y² − (dxz + dyz)/2 − dz² is +0.01, with z along the axis of Vzz; Au2's d orbitals hold 9.62 electrons, and dxy + dx²−y² − (dxz + dyz)/2 − dz² is +0.01, with z along the axis of Vzz. These counts move charge from anions to cations, so they compare only between sites with like neighbours, and to about 0.03 electron. A positive imbalance makes Vzz more positive, but uneven p orbitals, which aren't counted, often outweigh it.", "The isomer shift is against a source in Pt, from the density at the nucleus by a straight line that is fitted to the measured shifts of 12 sites. It misses those by nearly a fifth of their range, so the shift isn't given as a value."]}, "run_times": {"this_property": ["r²SCAN single point with electric field gradients (10 atoms, 1,620 k-points): 4.0 min on 4 vCPUs (Intel Xeon).", "r²SCAN single point with electric field gradients on a coarser k-mesh as a check (10 atoms, 768 k-points): 62 s on 4 vCPUs (Intel Xeon).", "r²SCAN single point (10 atoms, 384 k-points): 53 s on 4 vCPUs (AMD EPYC).", "Together these used 23 vCPU-minutes."]}}